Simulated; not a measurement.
{"formula": "CdTcF6", "space_group": "R-3", "property": "orbital make-up of the electronic states", "method": {"name": "r²SCAN, with Löwdin's projections of the states", "program": "our DFT code", "known_error": "In our tests on 61 crystals, our DFT code and VASP agreed within 0.05 eV on a centre and 1 point on a share nine times in ten, but another choice of orbitals often changes a share by 10 to 60% of itself, and typically moves a centre by 0.1 eV, or by 0.3 for an early metal's d and 0.7 for a metal's p."}, "notes": ["Our DFT code projects the states on free atoms' orbitals, made orthogonal by Löwdin's method, and our own script averages over energy, so counts and shares are approximate.", "A shell's centre is the mean energy of the middle 80% of its filled states, over all its element's atoms, and its marks are the means around their 10% and 90% points. Its count includes its share of the bonds, so a formally empty shell has one too.", "What a shell has below the lowest energy that is counted, as in the 2s bands of N, O and F, is left out, so its count can be short.", "In our tests against measurement (in arXiv:1505.05245 and arXiv:2007.11150), r²SCAN put the d states of Zn and Cd 1.6 to 3.2 eV too high.", "Energies are from the valence-band top, and states are counted down to −12 eV, or −17 for Cd 4d. A shell may have gaps between its marks, so its centre is a mean and needn't be a level. Weight in a distant band can pull a mark far out, and the centre too.", "The shares of the highest filled and the lowest empty state are means over any states that are degenerate with them. Those within 0.3 eV can differ, since a flatter band nearby can outweigh that state.", "The rest of the states lies in shells that aren't named, such as most elements' outer s, or in no orbital, as between the atoms. Most metals' empty p shells aren't projected on, so their neighbours' counts and shares take in part of that weight.", "The remaining notes are on the crystal's structure and ground state.", "r²SCAN can choose the wrong magnetic order, or give one to a crystal that really has none."], "caution": "The crystal's structure or ground state is in some doubt; see the notes after the results.", "structure": {"cell": {"a": 5.211, "c": 14.716}, "sites": [["Cd", "3a", 0, 0, 0], ["Tc", "3b", 0, 0, 0.5], ["F", "18f", 0.0077, 0.306, 0.5772]], "relaxed_in": "r²SCAN", "starting_structure": "a calculated one from the Alexandria database"}, "values": {"filled_shells": {"Cd 4d": {"electrons_per_atom": 9.9, "centre_eV": -6.68, "lower_mark_eV": -7.6, "upper_mark_eV": -4.0}, "Tc 4d": {"electrons_per_atom": 4.5, "centre_eV": -3.21, "lower_mark_eV": -6.7, "upper_mark_eV": -0.1}, "F 2p": {"electrons_per_atom": 5.6, "centre_eV": -4.13, "lower_mark_eV": -6.4, "upper_mark_eV": -2.8}}, "shares_within_0.3_eV_of_the_valence_band_top_percent": {"Tc 4d": 64, "F 2p": 34, "the rest": 2}, "shares_within_0.3_eV_of_the_conduction_band_bottom_percent": {"Tc 4d": 81, "F 2p": 16, "the rest": 3}, "shares_of_the_highest_filled_state_percent": {"Tc 4d": 61, "F 2p": 37, "Cd 4d": 1, "the rest": 1}, "shares_of_the_lowest_empty_state_percent": {"Tc 4d": 79, "F 2p": 10, "the rest": 11}, "other_spins_edge_below_the_valence_band_top_eV": 2.48, "other_spins_edge_above_the_conduction_band_bottom_eV": 0.83, "top_and_bottom_have_opposite_spins": true}, "ground_state": {"method": "r²SCAN", "program": "our DFT code", "energy_above_hull_meV_per_atom": 0, "magnetic_order": "ferromagnetic", "kind_of_order_is_decided_in_this_method": false}, "notes_on_the_results": {"notes": ["The remaining notes are on the crystal's structure and ground state.", "The magnetic order is undecided, since the lowest states are too close to rank with confidence.", "The gap depends on the order: in r²SCAN and on the same k-points, another state, with opposed spins and no net moment, has a gap that is 0.12 eV wider.", "Without a U, the gap in r²SCAN of a compound with moments on an open d shell can be several times too narrow."]}, "run_times": {"this_property": ["Our DFT code, r²SCAN single point with density of states (8 atoms, 6×6×6 k-mesh, 13×13×13 k-mesh for the density of states, spin-polarised): 25 s on 16 vCPUs (Intel Xeon)."]}}